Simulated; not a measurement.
{"formula": "Rb2Cd(SeO3)2", "space_group": "R-3m", "property": "point defect", "of": {"defect": "interstitial Cd"}, "method": {"name": "r²SCAN supercell at one k-point, searched from several starting structures in PBEsol, relaxed in VASP, given its energies by single points in our DFT code, corrected for its size, and set against HSE06's band edges", "program": "VASP 6.6.1 for the supercells' structures, with our DFT code for their energies, our DFT code for the band edges and the permittivity, and pydefect 0.10.1 for the correction", "known_error": "This sort of defect wasn't checked systematically, but donors' levels deeper than 0.1 eV were 0.4 eV from measured ones on average, and anion vacancies' 0.6 eV; formation energies were 0.5 eV off for Schottky and Frenkel pairs, nearly all in halides, and a like calculation of neutral oxygen vacancies was 0.8 eV off. All those tests but the oxygen vacancies' had VASP's energies for the supercells, and not our DFT code's. The cells weren't relaxed again in our DFT code, which would usually change the energies only slightly."}, "notes": ["Charges from +2 to 0 were calculated, in a supercell of 66 atoms whose images lie 11.0 Å apart. There, at one mean-value k-point, away from Γ, VASP relaxed seven defect structures with PBEsol, and then, with r²SCAN, the best at each charge that the defect held. A relaxation stops, often at its first step in the second functional, once it is predicted to gain under 4 meV more in the first or 8 meV in the second, and that gain is counted. One that runs out of steps may have up to 50 meV left. The size correction (after Kumagai and Oba) uses a static permittivity of 5.0 to 9.0 by axis.", "Only its likeliest places were calculated, so a lower one may have been missed. Only the nearest neighbours are listed, so longer bonds may be left out. HSE06 often makes so wide a gap too narrow, by a few tenths of an eV or, in the widest, by over 2 eV, so levels may lie further from one edge or both than is given, and one just inside the true gap may be missed. The edges' error also passes into the formation energies of charged states, and of those with a shallow or localised carrier.", "The remaining notes are on the crystal's structure and ground state.", "The gap in r²SCAN is typically 20 to 30% too narrow, by our tests."], "caution": "Some of these results are doubtful; see the notes after them.", "structure": {"cell": {"a": 5.756, "c": 19.718}, "sites": [["Rb", "6c", 0, 0, 0.1968], ["Cd", "3a", 0, 0, 0], ["Se", "6c", 0, 0, 0.3732], ["O", "18h", 0.1546, 0.8454, 0.5903]], "relaxed_in": "r²SCAN", "starting_structure": "a measured one from the Crystallography Open Database"}, "values": {"host_band_gap_eV": 5.45, "stable_charges": [2, 0], "further_charges_may_be_stable": true, "transition_levels": [{"charges": "+2/0", "above_valence_band_eV": 2.67, "below_conduction_band_eV": 2.77}], "formation_energy_with_fermi_level_at_valence_band_top_eV": {"+2": -1.98, "+1": 1.22, "0": 3.36}, "formation_energy_with_fermi_level_in_mid_gap_eV": 3.36, "growth_for_these_energies": {"favours_the_defect": "most", "chemical_potentials_from_elements_at_0_K_eV": {"Cd": -1.01}, "in_equilibrium_with": ["solid Rb₂SeO₃ (structure by analogy)", "solid CdO from the Materials Project", "solid CdSe from the Materials Project"]}, "opposite_growth": {"chemical_potentials_from_elements_at_0_K_eV": {"Cd": -2.38}, "in_equilibrium_with": ["O₂ gas at 1000 K and 1 bar", "solid Rb₂Se₂O₅ from Alexandria"], "adds_to_formation_energy_eV": 1.38}}, "ground_state": {"method": "r²SCAN", "program": "our DFT code", "energy_above_hull_meV_per_atom": 0, "magnetic_order": "none"}, "notes_on_the_results": {"notes": ["Aligned by the mean electrostatic potential, HSE06's valence-band top lies 0.63 eV below r²SCAN's, and its conduction-band bottom 0.37 eV above r²SCAN's, whose gap is 4.44 eV with the supercell's settings. Unless it is said below, a deep level stays put while those edges move, so its depth changes by that edge's shift.", "The formation energies and levels are from single points in our DFT code with r²SCAN, at the same k-point, on the structures that VASP relaxed: the perfect cell's and the defect's at charges of +2, +1 and 0. The elements' energies are our DFT code's too, as the chemical potentials are. The structures, the spins and the orbitals that decide which states count are VASP's. So are r²SCAN's own gap and band edges above.", "The level (+2/0) takes more than one electron at once (negative U), and there the charge +1 lies 0.53 eV higher.", "At a charge of +2, it has 6 O at 2.35 Å and 2 Se at 2.71 Å. At a charge of 0, it has 3 O at 2.25 Å and 1 Cd at 2.48 Å, and one Cd atom has moved 1.2 Å away from it.", "From its element at 0 K, whatever else that would form, it costs 1.01 eV less.", "No run was made at a negative charge, since the search stops where PBEsol shows no level of the defect's own for more electrons, so such a state isn't ruled out.", "O₂ is taken as no richer than at 1000 K and 1 bar, and all else is at 0 K. With the Fermi level less than 0.99 eV above the valence-band top its energy is below zero, so it would form until it had pushed the Fermi level back."]}, "run_times": {"this_property": ["Our DFT code, r²SCAN single point (11 atoms, 4×4×4 k-mesh): 9 s on 4 vCPUs (Intel Xeon).", "Our DFT code, HSE06 single point with band energies (11 atoms, 36 k-points, bands at 3 k-points): 24 s on 16 vCPUs (Intel Xeon).", "Our DFT code, r²SCAN single point with band energies (11 atoms, 108 k-points, bands at 4 k-points): 11 s on 4 vCPUs (Intel Xeon).", "Our DFT code, r²SCAN DFPT Γ-point phonons, permittivity and Born charges with their ground state (11 atoms, 4×4×4 k-mesh, further k-points of its own for the field's response): 36 s on 16 vCPUs (Intel Xeon).", "pydefect, finite-size charge corrections, 8 runs: 2 to 3 s each on 4 vCPUs (AMD EPYC), summing to 19 s.", "Our DFT code, r²SCAN single point, 4 runs (1 k-point): from 23 s (66 atoms) to 1.9 min (67 atoms, spin-polarised, charged cell) on 4 vCPUs (Intel Xeon), summing to 4.7 min.", "Its runs, timed or not, include those on the perfect crystal, and any on an element, but not those behind its hull of competing phases."]}}